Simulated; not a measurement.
{"formula": "Ag2ZnSiSe4", "space_group": "I-4", "property": "core-level shift in X-ray photoemission", "of": {"line": "Ag 3d", "reference": "silver, in space group 225"}, "method": {"name": "r²SCAN without spin–orbit coupling, with a core electron taken out of one atom in a supercell of 64 atoms, and the valence electrons relaxed (ΔSCF). Our own script subtracts the reference crystal's result", "program": "VASP 6.6.1, with our DFT code and pydefect 0.10.1 for a charged supercell's images", "known_error": "In our tests on 31 lines of mostly covalent crystals with a gap and no oxygen or halogen, it missed the measured shifts by 0.3 eV on average, usually too high, and by about 0.9 in diamond, AlN and ZnS, while in ionic oxides most shifts were about 1 eV too high."}, "notes": ["The hole leaves the supercell charged. The screening part includes a correction of +0.25 eV for its periodic images, with the electrons' permittivity of 6.8 to 7.2 that our DFT code gives in r²SCAN.", "Counted from the valence band's top, as the known error's measurements of such crystals are too, a shift tells as much of that top as of the atom's charge. Counted from the Fermi level, as most spectra are, the line would lie higher by up to that top's real distance from the conduction band. The top is r²SCAN's, whose error differs between kinds of state, so a small shift between two crystals with unlike tops may be the functional's.", "The sites of Ag are numbered as the structure lists them, and a value without a site is the mean over its atoms.", "A positive shift is a higher binding energy than the reference's. The initial-state part is from the level's depth in the ground state, and the screening part is positive where the hole is screened less well than in the reference. Satellites, vibrations and surfaces are left out.", "The level's depth is from the crystal's own cell, and the screening part from two runs of the supercell with the same settings, with the hole and without. There the hole's atom is a species of its own, and the others may have softer PAW files.", "The reference was calculated at its measured structure.", "The remaining notes are on the crystal's structure and ground state.", "r²SCAN puts Cu's and Ag's filled d levels too high, so such a compound's gap is typically 0.6 to 1.1 eV too narrow, and can close."], "values": {"binding_energy_from_the_valence_band_top_eV": 367.38, "binding_energy_shift_eV": -0.92, "initial_state_part_eV": -1.88, "screening_part_eV": 0.96, "binding_energy_from_the_valence_band_top_by_site_eV": {"Ag1": 367.35, "Ag2": 367.41}, "binding_energy_shift_by_site_eV": {"Ag1": -0.95, "Ag2": -0.89}, "initial_state_part_by_site_eV": {"Ag1": -1.89, "Ag2": -1.88}, "screening_part_by_site_eV": {"Ag1": 0.94, "Ag2": 0.99}, "counted_from": "the valence band's top", "reference_counted_from": "the Fermi level"}, "structure": {"cell": {"a": 5.981, "c": 10.79}, "sites": [["Ag", "2a", 0, 0, 0], ["Ag", "2c", 0, 0.5, 0.25], ["Zn", "2b", 0, 0, 0.5], ["Si", "2d", 0, 0.5, 0.75], ["Se", "8g", 0.2096, 0.2645, 0.6295]], "relaxed_in": "r²SCAN", "starting_structure": "a calculated one, made by putting other elements into a structure from the Materials Project or the Crystallography Open Database and relaxing it with the learned potential PET-OMat"}, "ground_state": {"method": "r²SCAN", "program": "our DFT code", "energy_above_hull_meV_per_atom": 6, "magnetic_order": "none"}, "run_times": {"this_property": ["Our DFT code, r²SCAN DFPT permittivity and Born charges with their ground state (8 atoms, 5×5×5 k-mesh, further k-points of its own for the field's response): 24 s on 16 vCPUs (AMD EPYC).", "pydefect, image-charge correction: 2 s on 4 vCPUs (Intel Xeon).", "Its runs, timed or not, include those on its reference."]}}